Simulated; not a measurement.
{"property": "migration barrier of a dopant or an impurity", "host": "TiO2", "host_structure": "rutile", "guest": "Mo", "defect": "interstitial Mo", "charge": 6, "unpaired_electrons": 0, "choice_of_charge": "A rough first look in r²SCAN tried the charges +6, +5, +4, +3 and +2. This one was taken as the lowest of those over part of the gap. It needn't be the stable one at a given Fermi level.", "definition": "The highest point of the lowest path that was found on which the guest can travel without end in at least one direction, counted from the defect's lowest form (a form is a relaxed local minimum), at a fixed charge and spin. As for diffusion in equilibrium, the path needn't pass through that form, though a guest that starts there has to get out of it first. The guest may take a host atom's site while that atom stays beside it (within 3.3 Å for the lowest form, unless the path has a lower one, and about 4.5 Å on the way, or 0.3 Å more in the larger cell). It leaves out the energy to form the defect, and any trapping at others.", "method": "Plane-wave PAW DFT in our DFT code, on the host's r²SCAN lattice, with the supercell fixed and all atoms free. Forms were relaxed from many starts and joined by climbing-image elastic bands, in r²SCAN at 420 eV, in 72 sites with one mean-value k-point. The search then went on from its low forms and hops in 270 sites with one mean-value k-point. In all it took 96 relaxations and 61 bands in r²SCAN. r²SCAN's barrier is from single points on the deciding structures, at 520 eV with 2×2×2 k-points. HSE06's adds to each of those the change from r²SCAN to HSE06 in the 72-site cell, where both relaxed the forms and the bands. HSE06 had no search of its own. The barrier has no spin polarisation. Single points at 420 eV, with the searches' k-points, then tested the lowest form and the highest saddle against r²SCAN's triplet and, if that lay under 2.5 eV above, against a start with opposite spins. Warnings about magnetism can come from those. A charged cell has a uniform background, and no correction, which would nearly cancel in a barrier. There is no zero-point, thermal, spin–orbit or added dispersion term.", "known_errors": "Against measured barriers of interstitials, r²SCAN missed 13 in covalent semiconductors, mostly silicon, by 0.11 eV on average (at worst 0.75 too low); 5 of H, Li and He in TiO₂, SnO₂ and In₂O₃ by 0.42 eV on average (at worst 1.15 too low); and 10 loosely measured ones, most in nitrides, by 0.43 eV on average (at worst 1.15 too low). HSE06 did about as well. None was of a halogen or in HfO₂, ZrO₂ or Al₂O₃, and a measured barrier can include trapping or be along a harder direction. The search can miss a lower form or path. A second one, with other random starts and twice the effort, moved 3 of 97 barriers by over 0.1 eV. VASP, on the same structures, came within 0.02 eV of 18 r²SCAN barriers of closed-shell defects in hosts with a gap, on average, and 0.11 at worst.", "doubts": ["Some of these results are doubtful; see the notes after them."], "migration_barrier_eV": {"r2SCAN": 1.18, "HSE06": 1.22}, "r2SCAN_barrier_is_for_travel": "along [1 -1 0]", "directions": {"about": "These are r²SCAN's as relaxed, and those by extent count from form A. Directions and planes are in the conventional cell, and stand for their equivalents, which together may span more dimensions than one path does. All but the lowest had a lighter search, and so are upper bounds.", "r2SCAN_barriers_by_extent_of_travel_eV": {"along [1 -1 0]": 1.19, "in all three dimensions": 1.38}, "if_it_never_rests_on_a_host_site": {"r2SCAN_barrier_eV": 0.41, "from_a_form_whose_r2SCAN_energy_is_eV": 0.98, "which_is": "Mo between the sites. Nearest to the guest are 6 O at 1.86 to 1.93 Å."}}, "path": {"about": "Structures and energies here are r²SCAN's as relaxed, before the final single points, and energies count from form A. A letter stands for all of a form's copies by symmetry, and a hop may be taken either way. Up to five of the lowest forms are listed, with those on the path. Other atoms than those named may lie well off their sites.", "forms": {"A": {"r2SCAN_energy_eV": 0.0, "is": "Mo between the sites, with a displaced Ti atom 3.8 Å from it. Nearest to the guest are 4 O at 1.78 to 1.91 Å."}, "B": {"r2SCAN_energy_eV": 0.08, "is": "Mo on a site of Ti, with a displaced Ti atom 3.1 Å from it. Nearest to the guest are 4 O at 1.78 to 1.89 Å and 2 O at 2.11 to 2.16 Å."}, "C": {"r2SCAN_energy_eV": 0.19, "is": "Mo 0.4 Å from a site of Ti, with a displaced Ti atom 2.8 Å from it. Nearest to the guest are 3 O at 1.77 to 1.78 Å and 2 O at 2.06 Å."}, "D": {"r2SCAN_energy_eV": 0.98, "is": "Mo between the sites. Nearest to the guest are 6 O at 1.86 to 1.93 Å."}, "E": {"r2SCAN_energy_eV": 1.47, "is": "Mo 0.4 Å from a site of Ti, with a displaced Ti atom 3.1 Å from it. Nearest to the guest are 3 O at 1.76 to 1.80 Å and 3 O at 2.03 to 2.16 Å."}, "F": {"r2SCAN_energy_eV": 1.54, "is": "Mo between the sites. Nearest to the guest are 4 O at 1.77 to 1.85 Å."}}, "hops": [{"hop": 1, "between": ["C", "B"], "largest_moves": "Ti by 1.6 Å", "r2SCAN_energies_along_it_eV": [0.19, 0.26, 0.49, 0.18, 0.08]}, {"hop": 2, "between": ["A", "C"], "largest_moves": "Mo by 1.5 Å", "r2SCAN_energies_along_it_eV": [0.0, 0.56, 0.88, 0.66, 0.39, 0.19]}, {"hop": 3, "between": ["D", "A"], "largest_moves": "Ti by 1.4 Å and Mo by 0.4 Å", "r2SCAN_energies_along_it_eV": [0.98, 1.0, 0.63, 0.27, 0.0]}, {"hop": 4, "between": ["B", "B"], "largest_moves": "Ti by 2.2 Å and Ti by 2.2 Å", "r2SCAN_energies_along_it_eV": [0.08, 0.66, 1.09, 1.19, 1.18, 1.18, 1.06, 0.5, 0.08], "is_the_highest": true}], "a_sequence_of_hops_that_repeats": [1, 2, 3, 3, 2, 1, 4], "at_the_highest_saddle": "Nearest to the guest are 6 O at 1.75 to 2.16 Å."}, "r2SCAN_as_relaxed_by_sites_in_the_supercell_eV": {"72": 1.22, "270": 1.19, "72, for the larger cell's form and saddle": 0.21}, "structures": {"about": "The cells are the host's r²SCAN ones. The atoms are those within 4.5 Å of the guest, in Å from it, as r²SCAN relaxed them. The saddle needn't lie beside the lowest form.", "space_group": "P4_2/mnm (136)", "conventional_cell_ang": [[4.597, 0.0, 0.0], [0.0, 4.597, 0.0], [0.0, 0.0, 2.953]], "supercell_ang": [[13.791, 0.0, 0.0], [0.0, 13.791, 0.0], [0.0, 0.0, 14.767]], "lowest_form": ["Mo 0.00 0.00 0.00", "O -1.68 -0.58 0.00", "O 0.73 -0.80 1.42", "O 0.73 -0.80 -1.42", "O 1.34 1.36 0.00", "O -0.88 1.57 1.32", "O -0.88 1.57 -1.33", "Ti -0.14 2.97 0.00", "Ti 2.50 0.45 1.57", "Ti 2.50 0.45 -1.57", "Ti -2.64 0.50 1.57", "Ti -2.64 0.50 -1.57", "O 3.11 -0.48 0.00", "O -1.58 -0.53 2.92", "O -1.58 -0.53 -2.92", "O -1.00 -2.95 1.47", "O -1.00 -2.95 -1.47", "O 1.36 1.32 2.93", "O 1.36 1.32 -2.93", "O 1.48 -3.21 0.00", "Ti -0.22 -1.98 2.99", "Ti -0.22 -1.98 -2.99", "O -3.33 1.36 0.00", "Ti -0.24 -3.77 0.00", "O 0.75 3.63 1.49", "O 0.75 3.63 -1.49", "Ti -0.04 2.66 -2.99", "Ti -0.04 2.66 2.99", "O -3.88 -0.94 1.48", "O -3.88 -0.94 -1.48", "O 3.12 -0.50 2.99", "O 3.12 -0.50 -2.99", "O 3.65 1.85 1.47", "O 3.65 1.85 -1.47", "O -1.56 4.11 0.00"], "highest_saddle": ["Mo 0.00 0.00 0.00", "O 0.72 0.84 -1.36", "O 0.67 0.78 1.55", "O 1.12 -1.50 0.18", "O -1.06 -1.01 -1.22", "O -1.68 1.06 0.26", "O -0.98 -1.05 1.62", "Ti -0.31 -0.26 -2.96", "Ti -0.06 -0.04 3.24", "O 2.99 1.27 0.13", "Ti -2.77 -0.46 1.66", "O 1.23 3.08 0.13", "O 1.14 -1.57 -2.78", "Ti -0.87 -2.88 1.64", "O -1.64 1.19 -2.78", "Ti 2.26 2.32 -1.35", "Ti 2.22 2.30 1.62", "O -1.74 1.07 2.96", "Ti 2.11 -2.56 -1.40", "O 1.13 -1.58 3.05", "Ti -2.62 2.11 -1.39", "O -3.38 -1.35 0.17", "Ti 2.29 -2.46 1.67", "O -1.54 -3.43 0.07", "Ti -2.62 -2.47 -1.28", "O 3.45 -1.06 -1.32", "Ti -2.51 2.41 1.64", "O -1.09 3.49 -1.31", "O 3.48 -1.04 1.61", "O -1.08 3.54 1.62", "O 0.70 -3.92 -1.32", "O 0.65 -3.85 1.61", "O 2.98 1.26 -2.80", "O -4.00 0.78 -1.33", "O 1.21 3.06 -2.81", "O 0.65 0.72 -4.26", "Ti 4.38 -0.11 0.11", "O -4.03 0.84 1.62", "O 2.96 1.25 3.09", "Ti -0.16 4.46 0.10", "O 2.95 -3.35 0.15"]}, "notes_on_the_results": {"doubts": ["r²SCAN's barrier changed by +0.97 eV from the smaller supercell to the larger, so it may not be converged in the cell's size."]}, "warnings_in_any_run_including_those_set_aside": {"cutoff_below_recommended": "The cutoff of 420 eV is below the recommended 500 eV.", "changed_orbitals": "An atom's p, d or f electrons moved to other orbitals or atoms between two SCF runs.", "neb_end_point": "The last end point has a residual force of 0.0688 eV/Å, so the barrier from this end point is underestimated.", "lost_moment": "An atom or the cell lost its initial magnetic moment."}, "run_times": ["a first look at one charge, with several r²SCAN relaxations side by side, in our DFT code (73 atoms): 373 s on 16 vCPUs (AMD EPYC).", "a stretch of the search, which is many r²SCAN relaxations and elastic bands, in our DFT code, 3 runs (73 to 271 atoms): 4,321 to 7,107 s each on 16 vCPUs (AMD EPYC).", "r²SCAN single point, in our DFT code, 2 runs (73 atoms): 15 to 17 s each on 16 vCPUs (AMD EPYC).", "r²SCAN single point, at the higher cutoff and on the finer mesh, in our DFT code, 6 runs (271 atoms): 318 to 400 s each on 16 vCPUs (AMD EPYC).", "relaxations in r²SCAN and then in HSE06, in our DFT code, 3 runs (73 atoms): 60 to 83 s each on 16 vCPUs (AMD EPYC).", "elastic bands in r²SCAN and then in HSE06, with their ends' relaxations, in our DFT code, 3 runs (73 atoms): 332 to 472 s each on 16 vCPUs (AMD EPYC).", "HSE06 single point, in our DFT code (73 atoms): 44 s on 16 vCPUs (AMD EPYC).", "r²SCAN single points that test a closed shell against spin-polarised states, in our DFT code, 3 runs (73 to 271 atoms): 44 to 819 s each on 16 vCPUs (AMD EPYC)."]}